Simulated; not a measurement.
{"formula": "SrFeAl4", "space_group": "Pmma", "property": "orbital make-up of the electronic states", "method": {"name": "r²SCAN, with Löwdin's projections of the states", "program": "our DFT code", "known_error": "In our tests on 61 crystals, our DFT code and VASP agreed within 0.05 eV on a centre and 1 point on a share nine times in ten, but another choice of orbitals often changes a share by 10 to 60% of itself, and typically moves a centre by 0.1 eV, or by 0.3 for an early metal's d and 0.7 for a metal's p."}, "notes": ["Our DFT code projects the states on free atoms' orbitals, made orthogonal by Löwdin's method, and our own script averages over energy, so counts and shares are approximate.", "A shell's centre is the mean energy of the middle 80% of its filled states, over all its element's atoms, and its marks are the means around their 10% and 90% points. Its count includes its share of the bonds, so a formally empty shell has one too.", "Energies are from the Fermi level, and states are counted down to −12 eV, or −17 for Al 3p. A shell may have gaps between its marks, so its centre is a mean and needn't be a level. Weight in a distant band can pull a mark far out, and the centre too.", "Densities of states are of both spins, and are converged to about 5%, except beside narrow peaks and in dips. Those at the Fermi level are averaged over about 0.1 eV, so beside a steep edge they take in its tail.", "The rest of the states lies in shells that aren't named, such as most elements' outer s, or in no orbital, as between the atoms. Most metals' empty p shells aren't projected on, so their neighbours' counts and shares take in part of that weight.", "The empty d shell of Sr is projected on for the shares, and not for the counts.", "The d shell of Sr is wide enough to take in part of the neighbours' states, so its weight at the Fermi level can be too high.", "The remaining notes are on the crystal's structure and ground state.", "r²SCAN puts the magnetic metals Cr, Fe and Co too low in energy beside many of their compounds, so one that has been made can seem unstable, most of all where that element is among its competing phases.", "r²SCAN can give a metal moments that are too large, or that the real one lacks, and can choose the wrong order."], "values": {"filled_shells": {"Fe 3d": {"electrons_per_atom": 7.0, "centre_eV": -2.07, "lower_mark_eV": -3.7, "upper_mark_eV": -0.5}, "Al 3p": {"electrons_per_atom": 2.3, "centre_eV": -3.03, "lower_mark_eV": -7.2, "upper_mark_eV": -0.6}}, "states_at_the_fermi_level_per_eV_per_atom": 0.31, "mean_states_per_eV_per_atom_in_ranges_from_the_fermi_level": {"−1.5 to 0 eV": 0.6, "−0.3 to 0 eV": 0.44, "0 to 0.3 eV": 0.29, "0 to 1.5 eV": 0.38}, "shares_at_the_fermi_level_percent": {"Al 3p": 39, "Fe 3d": 38, "Sr 4d": 13, "the rest": 10}, "states_at_the_fermi_level_per_eV_per_atom_of_its_element": {"Sr 4d": 0.23, "Fe 3d": 0.69, "Al 3p": 0.18}}, "structure": {"cell": {"a": 7.909, "b": 3.949, "c": 7.438}, "sites": [["Sr", "2e", 0.25, 0, 0.397], ["Fe", "2e", 0.25, 0, 0.8294], ["Al", "2a", 0, 0, 0], ["Al", "2f", 0.25, 0.5, 0.0513], ["Al", "4j", 0.0712, 0.5, 0.7312]], "relaxed_in": "r²SCAN", "starting_structure": "a calculated one from the Alexandria database"}, "ground_state": {"method": "r²SCAN", "program": "our DFT code", "energy_above_hull_meV_per_atom": 50, "magnetic_order": "antiferromagnetic"}, "notes_on_the_results": {"notes": ["Within 1.5 eV of the Fermi level the density of states, per eV and atom and averaged over about 0.1 eV, is highest (0.74) at −0.70 eV. Within 1.5 eV of the Fermi level it is lowest (0.26) at +0.35 eV."]}, "run_times": {"this_property": ["Our DFT code, r²SCAN single point with density of states, 2 runs (24 atoms, 135 k-points, 765-point k-mesh for the density of states, spin-polarised): 71 to 76 s each on 16 vCPUs (AMD EPYC).", "Of these, the runs added for the analysis of the shells (methods run: r²SCAN) used 19 vCPU-minutes.", "Of these, the runs added for the analysis of the Fermi level (methods run: r²SCAN) used 20 vCPU-minutes.", "A calculation may also rest on runs that weren't added for it."]}}